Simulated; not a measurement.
{"formula": "GaTe", "space_group": "P6_3/mmc", "property": "point defect", "of": {"defect": "As on Te's site"}, "method": {"name": "r²SCAN+rVV10 supercell at one k-point, searched from several starting structures in PBEsol, corrected for its size, and set against HSE06's band edges", "program": "VASP 6.6.1, with our DFT code for the band edges and the permittivity, and pydefect 0.10.1 for the correction", "known_error": "Twenty-four acceptors' levels were 0.26 eV from measured ones on average, and mostly too deep; formation energies were 0.5 eV off for Schottky and Frenkel pairs, nearly all in halides, and a like calculation of neutral oxygen vacancies was 0.8 eV off."}, "notes": ["Charges from +1 to −1 were calculated, in a supercell of 56 atoms whose images lie 10.8 Å apart. There, at one mean-value k-point, away from Γ, VASP relaxed six defect structures with PBEsol, and then, with r²SCAN+rVV10, the best at each charge that the defect held. A relaxation stops, often at its first step in the second functional, once it is predicted to gain under 4 meV more in the first or 8 meV in the second, and that gain is counted. One that runs out of steps may have up to 50 meV left. The size correction (after Kumagai and Oba) uses a static permittivity of 7.1 to 11.5 by axis.", "Only the nearest neighbours are listed, so longer bonds may be left out.", "The remaining notes are on the crystal's structure and ground state.", "Without spin–orbit coupling, a narrow gap in r²SCAN+rVV10 of a compound of Sb, Te, Hg or Tl can be too wide as well as too narrow."], "caution": "Some of these results are doubtful; see the notes after them.", "values": {"host_band_gap_eV": 0.89, "stable_charges": [0, -1], "transition_levels": [{"charges": "0/-1", "above_valence_band_eV": 0.04, "below_conduction_band_eV": 0.86, "kind": "shallow acceptor"}], "formation_energy_with_fermi_level_at_valence_band_top_eV": {"0": 0.83, "-1": 0.87}, "formation_energy_with_fermi_level_in_mid_gap_eV": 0.42, "growth_for_these_energies": {"favours_the_defect": "most", "chemical_potentials_from_elements_at_0_K_eV": {"As": -0.33, "Te": -0.27}, "in_equilibrium_with": ["solid GaAs from the Materials Project"]}}, "structure": {"cell": {"a": 4.068, "c": 16.986}, "sites": [["Ga", "4f", "1/3", "2/3", 0.1786], ["Te", "4f", "1/3", "2/3", 0.6044]], "relaxed_in": "r²SCAN+rVV10", "starting_structure": "a calculated one from the Materials Project"}, "ground_state": {"method": "r²SCAN+rVV10", "program": "our DFT code", "energy_above_hull_meV_per_atom": 0, "magnetic_order": "none"}, "notes_on_the_results": {"notes": ["Aligned by the mean electrostatic potential, HSE06's valence-band top lies 0.16 eV below r²SCAN+rVV10's, and its conduction-band bottom 0.25 eV above r²SCAN+rVV10's, whose gap is 0.48 eV with the supercell's settings. These values leave out spin–orbit coupling, which narrows the ground state's gap by 0.09 eV. Unless it is said below, a deep level stays put while those edges move, so its depth changes by that edge's shift.", "The level (0/−1) is shallow: no deeper state of its hole was found by a search that began in PBEsol, and a hydrogen-like model with a calculated band mass of 0.27 free-electron masses binds it by roughly 0.038 eV.", "At a charge of −1, it has 3 Ga at 2.45 Å, where Te had 3 Ga at 2.66 Å.", "With the Fermi level at the valence-band top, the formation energy is 1.72 eV at a charge of +1. By these runs that charge is never stable, and in a larger cell the defect may not keep it.", "With the Fermi level less than 0.03 eV below the conduction-band bottom its energy is below zero, so it would form until it had pushed the Fermi level back."]}, "run_times": {"this_property": ["Our DFT code, r²SCAN single point, 2 runs (8 atoms): 8 s (72 k-points) and 10 s (243 k-points) on 4 vCPUs (AMD EPYC).", "Our DFT code, r²SCAN single point with band energies, 4 runs (8 atoms): from 7 s (98 k-points, bands at 4 k-points) to 18 s (128 k-points, bands at 79 k-points) on 4 vCPUs (AMD EPYC), summing to 44 s.", "Our DFT code, HSE06 single point with band energies (8 atoms, 98 k-points, bands at 1 k-point): 41 s on 16 vCPUs (AMD EPYC).", "Our DFT code, r²SCAN DFPT Γ-point phonons, permittivity and Born charges with their ground state (8 atoms, 128 k-points, 432-point k-mesh for the density and further k-points of its own for the field's response): 47 s on 16 vCPUs (AMD EPYC).", "pydefect, finite-size charge corrections, 6 runs: 2 to 3 s each on 4 vCPUs (Intel Xeon), summing to 14 s.", "Its runs, timed or not, include those on the perfect crystal, and any on an element, but not those behind its hull of competing phases."]}}